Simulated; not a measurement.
{"formula": "NdPS", "space_group": "Pnma", "property": "point defect", "of": {"defect": "P vacancy"}, "method": {"name": "HSE06 supercell at one k-point, with the atoms held where r²SCAN left them after a search in PBEsol, and corrected for its size", "program": "VASP 6.6.1, with our DFT code for the band gap and the permittivities, and pydefect 0.10.1 for the correction"}, "notes": ["Charges from +3 to −1 were calculated, in a supercell of 96 atoms whose images lie 11.2 Å apart. There, at one mean-value k-point, away from Γ, VASP relaxed 17 defect structures with PBEsol, and then, with r²SCAN, the best at each charge that the defect held. A relaxation stops, often at its first step in the second functional, once it is predicted to gain under 4 meV more in the first or 8 meV in the second, and that gain is counted. One that runs out of steps may have up to 50 meV left. The size correction (after Kumagai and Oba) uses a static permittivity of 15.6 to 17.6 by axis.", "Only the nearest neighbours are listed, so longer bonds may be left out.", "The remaining notes are on the crystal's structure and ground state.", "Nd is calculated as trivalent, with its 4f electrons held in the core, so their moment and levels are left out. Its PAW file is pslibrary's, regenerated with an added f projector that was set by agreement with VASP."], "caution": "Some of these results are doubtful; see the notes after them.", "values": {"host_band_gap_eV": 0.76, "stable_charges": [1, 0, -1], "transition_levels": [{"charges": "+1/0", "above_valence_band_eV": 0.28, "below_conduction_band_eV": 0.49}, {"charges": "0/-1", "above_valence_band_eV": 0.35, "below_conduction_band_eV": 0.42}]}, "structure": {"cell": {"a": 5.586, "b": 5.517, "c": 17.196}, "sites": [["Nd", "4c", 0.0164, 0.25, 0.148], ["Nd", "4c", 0.483, 0.25, 0.8626], ["P", "8d", 0.1949, 0.5451, 0.9972], ["S", "4c", 0.0124, 0.25, 0.3175], ["S", "4c", 0.4844, 0.25, 0.6894]], "relaxed_in": "r²SCAN", "starting_structure": "a calculated one from the Materials Project"}, "ground_state": {"method": "r²SCAN", "program": "our DFT code", "energy_above_hull_meV_per_atom": 0, "magnetic_order_without_4f_moments": "none"}, "notes_on_the_results": {"notes": ["VASP then ran HSE06 on five of the defect's structures and on the perfect cell, with the atoms held. Those are the states that were stable in r²SCAN or might become so, and the hybrid hasn't tested any other charge. The valence-band top is the perfect cell's highest level, moved by r²SCAN's step from its k-point to the true top, and the gap of 0.8 eV is HSE06's by our DFT code. The 4f electrons of Nd are held in the core, so any band edge, level or trapping that they would bring is left out.", "As the Fermi level rises through the gap, the defect's charge goes from +1 to 0, then −1. (+1/0) lies 0.28 eV above the valence-band top and 0.49 eV below the conduction-band bottom. (0/−1) lies 0.35 eV above the valence-band top and 0.42 eV below the conduction-band bottom.", "Counting from the valence-band top, the study from r²SCAN's energies, in the same gap, has (+2/+1) at 0.12 eV; (+1/0) at 0.13 eV; (0/−1) at 0.39 eV.", "At a charge of +1, one P atom nearby moves 1.0 Å, to lie between two empty sites, and then has 2 P at 2.29 to 2.35 Å. At a charge of 0, with one unpaired electron and 65% of the atoms' spin on two P, one P atom nearby moves 2.3 Å, into the empty site (so that the vacancy is then on that atom's site), and then has 1 P at 2.20 Å. At a charge of −1, one P atom nearby moves 2.3 Å, into the empty site (so that the vacancy is then on that atom's site), and then has 1 P at 2.20 Å.", "The charge 0 is stable by only 0.03 eV, which is within this method's error, so it may not be stable at all.", "The remaining notes are on the crystal's structure and ground state.", "Learned potentials relaxed some other structures of this formula and put them higher, and DFT didn't calculate them, so one may still be lower.", "In r²SCAN, a gap as narrow as this crystal's is often half the real one, or less."], "on_the_method": {"known_error": "This sort of defect wasn't checked systematically, but donors' levels deeper than 0.1 eV were 0.3 eV from measured ones on average, and anion vacancies' 0.5 eV."}}, "run_times": {"this_property": ["Our DFT code, r²SCAN single point (24 atoms, 18 k-points): 12 s on 4 vCPUs (AMD EPYC).", "Our DFT code, HSE06 single point with band energies (24 atoms, 36 k-points, bands at 5 k-points): 7.1 min on 32 vCPUs (AMD EPYC).", "Our DFT code, r²SCAN single point with band energies (24 atoms, 36 k-points, bands at 4 k-points): 25 s on 4 vCPUs (AMD EPYC).", "Our DFT code, r²SCAN DFPT Γ-point phonons, permittivity and Born charges with their ground state (24 atoms, 50 k-points, 6×6×6 k-mesh for the field's response in a reduced basis): 22 min on 16 vCPUs (AMD EPYC).", "pydefect, finite-size charge corrections, 42 runs: 2 to 5 s each on 4 vCPUs (AMD EPYC), summing to 2.2 min.", "Its runs, timed or not, include those on the perfect crystal, and the semilocal search for the defect's structures."]}}